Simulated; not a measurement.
{"formula": "Li2AgIBr2", "space_group": "Cmc2_1", "property": "band gap", "method": {"name": "HSE06, without phonons or spin–orbit coupling, but for the values that name the coupling", "program": "dft"}, "notes": ["HSE06's band edges were sought on its k-mesh, at points where the ground state's bands lie at or near their edges, and where its own levels pointed to a narrower gap. So a place that symmetry doesn't fix is usually taken from those bands, and is only rough.", "The change that spin–orbit coupling makes to the gap is from HSE06 made self-consistent with it.", "Coordinates of k are in the reciprocal axes of the conventional cell."], "values": {"band_gap_eV": 4.22, "gap_type": "indirect", "valence_top_at": "near k = (1, 0, 0.3)", "conduction_bottom_at": "Γ", "least_direct_gap_eV": 4.26, "least_direct_gap_at": "Γ", "band_gap_with_spin_orbit_eV": 4.06, "gap_type_with_spin_orbit": "direct, or nearly so", "least_direct_gap_with_spin_orbit_eV": 4.06}, "structure": {"cell": {"a": 13.04, "b": 7.384, "c": 6.951}, "sites": [["Li", "8b", 0.1809, 0.1513, 0], ["Ag", "4a", 0, 0.3226, 0.4736], ["I", "4a", 0, 0.307, 0.8804], ["Br", "8b", 0.1777, 0.161, 0.3605]], "relaxed_in": "r²SCAN+rVV10", "starting_structure": "a calculated one from the Alexandria database"}, "ground_state": {"method": "r²SCAN+rVV10", "program": "dft", "energy_above_hull_meV_per_atom": 58, "band_gap_eV": 3.45, "band_gap_with_spin_orbit_eV": 3.35, "magnetic_order": "none"}, "notes_on_the_results": {"on_the_method": {"known_error": "In our tests on ten ionic halides to which it gave 4 to 6 eV, HSE06 was 1.1 to 2.6 eV narrower than the measured band gap."}}, "run_times": {"this_property": ["HSE06 single point with band energies, 2 runs (12 atoms, 3×3×3 k-mesh): 20 s (bands at 2 k-points) and 21 s (bands at 7 k-points) on 16 vCPUs (Intel Xeon).", "HSE06+SOC single point with band energies (12 atoms, 3×3×3 k-mesh, bands at 2 k-points): 2.1 min on 32 vCPUs (Intel Xeon).", "Together these used 78 vCPU-minutes."]}}